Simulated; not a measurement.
{"formula": "CaNi3P2", "space_group": "C2/m", "property": "Bader charges", "method": {"name": "r²SCAN, with Bader's analysis of the density", "program": "our DFT code", "known_error": "In our tests on over 100 crystals, our DFT code's and VASP's mean charges of an element differed by 0.01 e in the median, and by about 0.3 e at most, in perchlorates, where our DFT code's match a calculation with all the electrons."}, "notes": ["Sites are numbered by element in the order of the structure's list, and are given only where an element's atoms differ by 0.05 e or more.", "A Bader charge is not an oxidation state: in a salt it's usually smaller, and in an alloy it also counts how the atoms share the space.", "Our own script averages the atoms' charges, and gives any maximum of the density on a bond between two like atoms of a non-metal or metalloid to those atoms.", "Electrons between the atoms, as in an electride, count as an atom's unless the density has a maximum there."], "values": {"mean_charges_e": {"Ca": 1.37, "Ni": 0.04, "P": -0.74}, "charges_of_unlike_sites_e": {"P1": -0.73, "P2": -0.6, "P3": -0.9}, "mean_basin_volumes_Å3": {"Ca": 11.7, "Ni": 11.8, "P": 16.6}}, "structure": {"cell": {"a": 14.997, "b": 3.665, "c": 9.158, "beta": 106.7}, "sites": [["Ca", "2a", 0, 0, 0], ["Ca", "4i", 0.1534, 0, 0.6996], ["Ni", "2d", 0, 0.5, 0.5], ["Ni", "4i", 0.0492, 0, 0.3358], ["Ni", "4i", 0.2203, 0, 0.3939], ["Ni", "4i", 0.3201, 0, 0.0291], ["Ni", "4i", 0.3703, 0, 0.791], ["P", "4i", 0.2009, 0, 0.1345], ["P", "4i", 0.3609, 0, 0.5476], ["P", "4i", 0.4688, 0, 0.2254]], "relaxed_in": "r²SCAN", "starting_structure": "a calculated one from the Alexandria database"}, "ground_state": {"method": "r²SCAN", "program": "our DFT code", "energy_above_hull_meV_per_atom": 10, "magnetic_order": "none"}, "run_times": {"this_property": ["Our DFT code, r²SCAN single point with Bader charges (18 atoms, 432 k-points): 46 s on 16 vCPUs (AMD EPYC)."]}}